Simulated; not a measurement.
{"series": "Loss of an alkene from OtBu in Ta(OtBu)Z4, in the gas", "what_changes": "the ligand Z, which stays", "about": "These values are gathered from the members' own records, and the series may have further members that aren't given here. A pair of members is compared in the methods that have both. The methods disagree on it if two put it in opposite orders, each by more than any stated margin, and it's otherwise too close to tell if one is within that margin. Signs are counted likewise. A percentage is null where the mean size is within the margin. Agreement between methods doesn't show that they're right.", "quantities": [{"quantity": "the reaction's enthalpy at 298 K, in kJ/mol", "methods_and_checks": ["Single points, in Gaussian bases, on PBE0-D3(BJ) structures, with shared vibrational and spin–orbit terms. CCSD(T) is in a triple-zeta basis, with MP2's correction to quadruple zeta. A member may never have been made. The check that follows covers only the members that are marked as within it. On 16 measured enthalpies of reductive elimination (of H2, CH4, SiH4 or a halogen, mostly from groups 13 and 14), ωB97M-V is off by a mean of 11 kJ/mol (3.7%), and passes the marks that were set beforehand."], "members": [{"member": "TaF4(OtBu) (Z = F)", "ωB97M-V": 85.8, "PBE0-D3(BJ)": 90.6, "r²SCAN-D4": 86.5, "ωB97M(2)": 92.7, "CCSD(T)": 88.4}, {"member": "TaCl4(OtBu) (Z = Cl)", "ωB97M-V": 96.0, "PBE0-D3(BJ)": 100.5, "r²SCAN-D4": 93.7, "ωB97M(2)": 104.6, "CCSD(T)": 100.8}, {"member": "Ta(OtBu)5 (Z = OtBu, tert-butoxo)", "ωB97M-V": 67.0, "PBE0-D3(BJ)": 67.6, "r²SCAN-D4": 60.8, "ωB97M(2)": 67.0}], "agreement": {"margin": 4.0, "all methods": {"on_each_member's_sign": {"agree": 3, "disagree": 0}, "on_each_pair's_order": {"agree": 3, "disagree": 0}}, "PBE0-D3(BJ) against ωB97M-V": {"on_each_member's_sign": {"agree": 3, "disagree": 0}, "on_each_pair's_order": {"agree": 3, "disagree": 0}, "mean_difference": 3.3, "mean_absolute_difference_as_percent_of_the_mean_size": 4.0, "mean_absolute_difference_in_changes_between_members_as_percent_of_their_mean_size": 14.5}, "r²SCAN-D4 against ωB97M-V": {"on_each_member's_sign": {"agree": 3, "disagree": 0}, "on_each_pair's_order": {"agree": 3, "disagree": 0}, "mean_difference": -2.6, "mean_absolute_difference_as_percent_of_the_mean_size": 3.7, "mean_absolute_difference_in_changes_between_members_as_percent_of_their_mean_size": 23.8}, "ωB97M(2) against ωB97M-V": {"on_each_member's_sign": {"agree": 3, "disagree": 0}, "on_each_pair's_order": {"agree": 3, "disagree": 0}, "mean_difference": 5.17, "mean_absolute_difference_as_percent_of_the_mean_size": 6.2, "mean_absolute_difference_in_changes_between_members_as_percent_of_their_mean_size": 29.7}, "CCSD(T) against ωB97M-V": {"on_each_member's_sign": {"agree": 2, "disagree": 0}, "on_each_pair's_order": {"agree": 1, "disagree": 0}, "mean_difference": 3.7, "mean_absolute_difference_as_percent_of_the_mean_size": 4.1, "mean_absolute_difference_in_changes_between_members_as_percent_of_their_mean_size": 21.6}}}, {"quantity": "the saddle point's enthalpy over the separate reactants at 298 K, in kJ/mol", "methods_and_checks": ["Single points, in Gaussian bases, on PBE0-D3(BJ) structures, with shared vibrational and spin–orbit terms. CCSD(T) is in a triple-zeta basis, with MP2's correction to quadruple zeta. A member may never have been made. The check that follows covers only the members that are marked as within it. A check on 9 measured activation energies (of β-hydride elimination from alkyls of B, Al and Ga, and of the decay of SiH4, Si2H6 and GeH4) missed its marks, as only 5 gave a saddle in PBE0. With ωB97M-V added for such saddles, 9 of the same cases give one, and ωB97M-V is off by a mean of 10 kJ/mol (6.3%), and most on Si2H6, whose saddle lies under its products. Its changes between like molecules are 83% off, and too few are clear for a verdict."], "members": [{"member": "TaF4(OtBu) (Z = F)", "ωB97M-V": 145.9, "PBE0-D3(BJ)": 147.4, "r²SCAN-D4": 134.3, "ωB97M(2)": 145.8, "CCSD(T)": 155.2}, {"member": "Ta(OtBu)5 (Z = OtBu, tert-butoxo)", "note": "PBE0-D3(BJ) gave no saddle here that could be followed down to both sides, so for this barrier the structures and vibrations of the saddle and the reactants are ωB97M-V's.", "ωB97M-V": 199.8, "PBE0-D3(BJ)": 198.9, "r²SCAN-D4": 181.6, "ωB97M(2)": 200.3}], "agreement": {"margin": 4.0, "all methods": {"on_each_member's_sign": {"agree": 2, "disagree": 0}, "on_each_pair's_order": {"agree": 1, "disagree": 0}}, "PBE0-D3(BJ) against ωB97M-V": {"on_each_member's_sign": {"agree": 2, "disagree": 0}, "on_each_pair's_order": {"agree": 1, "disagree": 0}, "mean_difference": 0.3, "mean_absolute_difference_as_percent_of_the_mean_size": 0.7, "mean_absolute_difference_in_changes_between_members_as_percent_of_their_mean_size": 4.5}, "r²SCAN-D4 against ωB97M-V": {"on_each_member's_sign": {"agree": 2, "disagree": 0}, "on_each_pair's_order": {"agree": 1, "disagree": 0}, "mean_difference": -14.9, "mean_absolute_difference_as_percent_of_the_mean_size": 8.6, "mean_absolute_difference_in_changes_between_members_as_percent_of_their_mean_size": 12.2}, "ωB97M(2) against ωB97M-V": {"on_each_member's_sign": {"agree": 2, "disagree": 0}, "on_each_pair's_order": {"agree": 1, "disagree": 0}, "mean_difference": 0.2, "mean_absolute_difference_as_percent_of_the_mean_size": 0.2, "mean_absolute_difference_in_changes_between_members_as_percent_of_their_mean_size": 1.1}}}]}